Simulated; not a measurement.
{"formula": "Y2Pt5Cu2Zn", "space_group": "P4/mbm", "property": "plasma frequency and Fermi velocity", "method": {"name": "r²SCAN", "program": "The DFT code and BoltzTraP2 26.3.1", "known_error": "In our tests on 28 metals, its plasma frequencies missed the measured ones by 13% in the median and were mostly too high, most of all in the magnets Fe and FeSn, at 1.7 and 2.6 times the measured."}, "notes": ["BoltzTraP2 interpolated the bands from 432 irreducible k-points. The sums over the Fermi surface are at 300 K, without spin–orbit coupling. The plasma frequency is Drude's, unscreened. All electrons are taken to have one mean free path λ, which isn't calculated. Correlations that make electrons heavier are left out."], "values": {"plasma_frequency_eV": 3.35, "rms_fermi_velocity_1e5_m_per_s": 4.53, "resistivity_times_mean_free_path_1e-16_ohm_m2": 21.4, "lowest_plasma_frequency_eV": 2.95, "highest_plasma_frequency_eV": 4.04, "resistivity_times_mean_free_path_along_best_axis_1e-16_ohm_m2": 16.5, "resistivity_times_mean_free_path_along_worst_axis_1e-16_ohm_m2": 25.2}, "structure": {"cell": {"a": 9.291, "c": 3.828}, "sites": [["Y", "4g", 0.1755, 0.6755, 0], ["Pt", "2c", 0, 0.5, 0.5], ["Pt", "8j", 0.0678, 0.2031, 0.5], ["Cu", "4g", 0.3768, 0.8768, 0], ["Zn", "2a", 0, 0, 0]], "relaxed_in": "r²SCAN", "starting_structure": "a calculated one from the Alexandria database"}, "ground_state": {"method": "r²SCAN", "program": "dft", "energy_above_hull_meV_per_atom": 36, "magnetic_order": "none"}, "notes_on_the_results": {"notes": ["The plasma frequency is 2.95 eV in the ab plane and 4.04 along c, with a root mean square of 3.35. On their own k-mesh, these sums have 0.35 states per eV and atom at the Fermi level.", "The resistivity times λ is 25.2 × 10⁻¹⁶ Ω m² in the ab plane and 16.5 along c, with a harmonic mean of 21.4."]}, "run_times": {"this_property": ["r²SCAN single point with band energies, 7 runs (20 atoms, 126 k-points): from 11 s (bands at 78 k-points) to 80 s (bands at 320 k-points) on 16 vCPUs, summing to 5.9 min.", "BoltzTraP2, band interpolation and Boltzmann transport, 4 runs (20 atoms, 10 bands): from 3 s (36 irreducible k-points) to 5 s (432 irreducible k-points) on 4 vCPUs (AMD EPYC), summing to 14 s.", "Together these used 95 vCPU-minutes."]}}